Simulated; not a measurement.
{"material": "amorphous Hf₀.₈Ca₀.₂O₁.₈ on 4H-SiC", "family": "amorphous insulators on GaN and silicon carbide", "design": {"channel": "4H-SiC", "host": "Hf", "guest": "Ca", "share": 0.2, "nitrogen": 0}, "what": "one periodic stack of amorphous Hf₀.₈Ca₀.₂O₁.₈ and 4H-SiC(0001), with two interfaces", "formula": "Ca7Hf28C120H24O75Si120", "method": "Quenched from the melt with the learned potential PET-MAD, and partly relaxed in r²SCAN with the channel's inner planes held. The barriers use this stack's line-up, HSE06 edges for the channel, and dielectric-dependent PBE0 edges for the vibrating glass. The channel is two mirrored halves, whose backs are capped with hydrogen and face each other across a gap.", "check_against_measurements": {"summary": "Barriers for holes were compared with 18 photoemission values from three groups, mostly of simple oxides on GaN. A change of insulator within one group's values was 0.63 eV off, against 1.03 eV for predicting no change, but among the metal oxides alone it was hardly better than predicting no change. Barriers for electrons failed the same check (1.6 eV off, no better than no change), and oxynitrides, the interface's own dipole and the other properties are unchecked.", "properties": {"barrier for holes": {"bar": "missed, with an error in a change of 0.63 eV, where 0.5 was allowed and predicting no change gives 1.03", "least_change_taken_as_resolved": "0.65 eV"}}, "failed": {"barrier for electrons": "an error in a change of 1.63 eV, against a bar of 0.50 and 1.60 for predicting no change"}}, "known_limit": "Against 12 measured cases on GaN and SiC, ten of this method's conduction edges were within about 0.8 eV, as often high as low. MgO's was about 3 eV too low, and that of an oxide of Al and Ti 1.5 eV too high. So a change in the barrier for electrons between insulators was no better than predicting none.", "caveats": ["By our own rule, a cell is partly crystallised if its cations' strongest Bragg peak is over half a perfect crystal's. Glassy ones have 0.15 to 0.4 of it, and some lie between.", "The hybrid's gaps of these glasses can miss those of real films by about 2 eV either way. Silica's is 9.9 eV against a measured 8.9 (Afanas'ev and Stesmans, 2000), and MgO's barriers on GaN are 2.3 eV for holes and 0.1 for electrons, against a measured 1.2 and 2.8 (Supardan and colleagues, 2019)."], "against_photoemission": "This very pair wasn't compared. In the check's HfO₂ on 4H-SiC, the insulator's conduction edge over the channel's valence edge is 0.23 eV above one group's measured value, and the barrier for holes is 0.57 eV above one group's measured value. This design may miss by another amount.", "quench_ps": 13.8, "partly_crystallised": false, "strongest_bragg_peak_of_the_cations": 0.256, "barriers_ev": {"electrons": 0.58, "holes": 2.52}, "r2scan_gap_at_one_k_point_ev": 2.763, "largest_force_left_ev_angstrom": 0.07, "structure_from_learned_potential": {"lattice_angstrom": [[9.228, 5.328, 0.0], [-9.228, 5.328, 0.0], [0.0, 0.0, 44.18]], "sites_fractional": [["Si", 0.0017, 0.5014, 0.6215], ["Si", 0.1673, 0.841, 0.6208], ["Si", 0.0008, 0.0031, 0.6189], ["Si", 0.1702, 0.3353, 0.6206], ["Si", 0.3285, 0.664, 0.6216], ["Si", 0.3343, 0.1701, 0.6207], ["Si", 0.5044, 0.505, 0.6184], ["Si", 0.6627, 0.8363, 0.6188], ["Si", 0.5041, 0.0043, 0.6204], ["Si", 0.6664, 0.3303, 0.621], ["Si", 0.8337, 0.6776, 0.6204], ["Si", 0.8352, 0.168, 0.6204], ["C", 0.1654, 0.6706, 0.6071], ["C", 0.3362, 0.0047, 0.6067], ["C", 0.1683, 0.1689, 0.6061], ["C", 0.3343, 0.5021, 0.606], ["C", 0.4947, 0.8329, 0.6065], ["C", 0.5015, 0.334, 0.6064], ["C", 0.6681, 0.6721, 0.605], ["C", 0.8336, 0.0016, 0.6056], ["C", 0.6693, 0.1683, 0.6054], ["C", 0.833, 0.5042, 0.6086], ["C", 0.0013, 0.8371, 0.6055], ["C", 0.0027, 0.3355, 0.6066], ["Si", 0.1664, 0.6674, 0.5639], ["Si", 0.334, 0.0009, 0.5636], ["Si", 0.167, 0.1672, 0.5632], ["Si", 0.3331, 0.5005, 0.5633], ["Si", 0.4984, 0.8329, 0.5635], ["Si", 0.5001, 0.3327, 0.5634], ["Si", 0.6671, 0.6677, 0.5628], ["Si", 0.8334, 0.0004, 0.5631], ["Si", 0.6671, 0.1669, 0.5632], ["Si", 0.8333, 0.5008, 0.5642], ["Si", 0.0001, 0.8336, 0.563], ["Si", 0.0005, 0.3337, 0.5637], ["C", 0.1667, 0.5, 0.5492], ["C", 0.3333, 0.8333, 0.5492], ["C", 0.1667, 1.0, 0.5492], ["C", 0.3333, 0.3333, 0.5492], ["C", 0.5, 0.6667, 0.5492], ["C", 0.5, 0.1667, 0.5492], ["C", 0.6667, 0.5, 0.5492], ["C", 0.8333, 0.8333, 0.5492], ["C", 0.6667, 1.0, 0.5492], ["C", 0.8333, 0.3333, 0.5492], ["C", 0.0, 0.6667, 0.5492], ["C", 0.0, 0.1667, 0.5492], ["Si", 0.1667, 0.5, 0.5063], ["Si", 0.3333, 0.8333, 0.5063], ["Si", 0.1667, 1.0, 0.5063], ["Si", 0.3333, 0.3333, 0.5063], ["Si", 0.5, 0.6667, 0.5063], ["Si", 0.5, 0.1667, 0.5063], ["Si", 0.6667, 0.5, 0.5063], ["Si", 0.8333, 0.8333, 0.5063], ["Si", 0.6667, 1.0, 0.5063], ["Si", 0.8333, 0.3333, 0.5063], ["Si", 0.0, 0.6667, 0.5063], ["Si", 0.0, 0.1667, 0.5063], ["C", 0.1667, 0.6667, 0.492], ["C", 0.3333, 0.0, 0.492], ["C", 0.1667, 0.1667, 0.492], ["C", 0.3333, 0.5, 0.492], ["C", 0.5, 0.8333, 0.492], ["C", 0.5, 0.3333, 0.492], ["C", 0.6667, 0.6667, 0.492], ["C", 0.8333, 0.0, 0.492], ["C", 0.6667, 0.1667, 0.492], ["C", 0.8333, 0.5, 0.492], ["C", 0.0, 0.8333, 0.492], ["C", 0.0, 0.3333, 0.492], ["Si", 0.1667, 0.6667, 0.4493], ["Si", 0.3333, 0.0, 0.4493], ["Si", 0.1667, 0.1667, 0.4493], ["Si", 0.3333, 0.5, 0.4493], ["Si", 0.5, 0.8333, 0.4493], ["Si", 0.5, 0.3333, 0.4493], ["Si", 0.6667, 0.6667, 0.4493], ["Si", 0.8333, 0.0, 0.4493], ["Si", 0.6667, 0.1667, 0.4493], ["Si", 0.8333, 0.5, 0.4493], ["Si", 0.0, 0.8333, 0.4493], ["Si", 0.0, 0.3333, 0.4493], ["C", 1.0, 0.5, 0.4352], ["C", 0.1667, 0.8333, 0.4352], ["C", 0.0, 0.0, 0.4352], ["C", 0.1667, 0.3333, 0.4352], ["C", 0.3333, 0.6667, 0.4352], ["C", 0.3333, 0.1667, 0.4352], ["C", 0.5, 0.5, 0.4352], ["C", 0.6667, 0.8333, 0.4352], ["C", 0.5, 1.0, 0.4352], ["C", 0.6667, 0.3333, 0.4352], ["C", 0.8333, 0.6667, 0.4352], ["C", 0.8333, 0.1667, 0.4352], ["Si", 1.0, 0.5, 0.3923], ["Si", 0.1667, 0.8333, 0.3923], ["Si", 0.0, 0.0, 0.3923], ["Si", 0.1667, 0.3333, 0.3923], ["Si", 0.3333, 0.6667, 0.3923], ["Si", 0.3333, 0.1667, 0.3923], ["Si", 0.5, 0.5, 0.3923], ["Si", 0.6667, 0.8333, 0.3923], ["Si", 0.5, 1.0, 0.3923], ["Si", 0.6667, 0.3333, 0.3923], ["Si", 0.8333, 0.6667, 0.3923], ["Si", 0.8333, 0.1667, 0.3923], ["C", 0.1667, 0.6667, 0.378], ["C", 0.3333, 0.0, 0.378], ["C", 0.1667, 0.1667, 0.378], ["C", 0.3333, 0.5, 0.378], ["C", 0.5, 0.8333, 0.378], ["C", 0.5, 0.3333, 0.378], ["C", 0.6667, 0.6667, 0.378], ["C", 0.8333, 0.0, 0.378], ["C", 0.6667, 0.1667, 0.378], ["C", 0.8333, 0.5, 0.378], ["C", 0.0, 0.8333, 0.378], ["C", 0.0, 0.3333, 0.378], ["H", 0.1667, 0.6667, 0.3538], ["H", 0.3333, 0.0, 0.3538], ["H", 0.1667, 0.1667, 0.3538], ["H", 0.3333, 0.5, 0.3538], ["H", 0.5, 0.8333, 0.3538], ["H", 0.5, 0.3333, 0.3538], ["H", 0.6667, 0.6667, 0.3538], ["H", 0.8333, 0.0, 0.3538], ["H", 0.6667, 0.1667, 0.3538], ["H", 0.8333, 0.5, 0.3538], ["H", 0.0, 0.8333, 0.3538], ["H", 0.0, 0.3333, 0.3538], ["Si", 0.9994, 0.5032, 0.9999], ["Si", 0.1679, 0.8384, 0.0021], ["Si", 0.0008, 0.0037, 0.0], ["Si", 0.1652, 0.336, 0.9994], ["Si", 0.332, 0.6722, 0.9981], ["Si", 0.3329, 0.1685, 0.9986], ["Si", 0.4983, 0.4981, 0.9998], ["Si", 0.6628, 0.8276, 0.9989], ["Si", 0.5019, 0.0008, 0.0003], ["Si", 0.6609, 0.3316, 0.9991], ["Si", 0.8322, 0.6678, 0.9999], ["Si", 0.8326, 0.1704, 0.0005], ["C", 0.1656, 0.6692, 0.0142], ["C", 0.3354, 0.0042, 0.0144], ["C", 0.1667, 0.1687, 0.0137], ["C", 0.3325, 0.5036, 0.0127], ["C", 0.5004, 0.833, 0.014], ["C", 0.4965, 0.3323, 0.0143], ["C", 0.6656, 0.6651, 0.0143], ["C", 0.8312, 0.9997, 0.0128], ["C", 0.6663, 0.1684, 0.0143], ["C", 0.8305, 0.5002, 0.0133], ["C", 0.9984, 0.8357, 0.0142], ["C", 0.9997, 0.336, 0.0144], ["Si", 0.1667, 0.6668, 0.057], ["Si", 0.3341, 0.0014, 0.057], ["Si", 0.167, 0.1671, 0.0567], ["Si", 0.3332, 0.501, 0.0562], ["Si", 0.5001, 0.8329, 0.0567], ["Si", 0.4992, 0.3328, 0.0568], ["Si", 0.6663, 0.6662, 0.0569], ["Si", 0.8327, 0.9997, 0.0565], ["Si", 0.6666, 0.1671, 0.0569], ["Si", 0.8326, 0.4999, 0.0565], ["Si", 0.9994, 0.8337, 0.0571], ["Si", 0.0001, 0.3339, 0.057], ["C", 0.1667, 0.5, 0.0711], ["C", 0.3333, 0.8333, 0.0711], ["C", 0.1667, 1.0, 0.0711], ["C", 0.3333, 0.3333, 0.0711], ["C", 0.5, 0.6667, 0.0711], ["C", 0.5, 0.1667, 0.0711], ["C", 0.6667, 0.5, 0.0711], ["C", 0.8333, 0.8333, 0.0711], ["C", 0.6667, 1.0, 0.0711], ["C", 0.8333, 0.3333, 0.0711], ["C", 0.0, 0.6667, 0.0711], ["C", 0.0, 0.1667, 0.0711], ["Si", 0.1667, 0.5, 0.114], ["Si", 0.3333, 0.8333, 0.114], ["Si", 0.1667, 1.0, 0.114], ["Si", 0.3333, 0.3333, 0.114], ["Si", 0.5, 0.6667, 0.114], ["Si", 0.5, 0.1667, 0.114], ["Si", 0.6667, 0.5, 0.114], ["Si", 0.8333, 0.8333, 0.114], ["Si", 0.6667, 1.0, 0.114], ["Si", 0.8333, 0.3333, 0.114], ["Si", 0.0, 0.6667, 0.114], ["Si", 0.0, 0.1667, 0.114], ["C", 0.1667, 0.6667, 0.1283], ["C", 0.3333, 0.0, 0.1283], ["C", 0.1667, 0.1667, 0.1283], ["C", 0.3333, 0.5, 0.1283], ["C", 0.5, 0.8333, 0.1283], ["C", 0.5, 0.3333, 0.1283], ["C", 0.6667, 0.6667, 0.1283], ["C", 0.8333, 0.0, 0.1283], ["C", 0.6667, 0.1667, 0.1283], ["C", 0.8333, 0.5, 0.1283], ["C", 0.0, 0.8333, 0.1283], ["C", 0.0, 0.3333, 0.1283], ["Si", 0.1667, 0.6667, 0.171], ["Si", 0.3333, 0.0, 0.171], ["Si", 0.1667, 0.1667, 0.171], ["Si", 0.3333, 0.5, 0.171], ["Si", 0.5, 0.8333, 0.171], ["Si", 0.5, 0.3333, 0.171], ["Si", 0.6667, 0.6667, 0.171], ["Si", 0.8333, 0.0, 0.171], ["Si", 0.6667, 0.1667, 0.171], ["Si", 0.8333, 0.5, 0.171], ["Si", 0.0, 0.8333, 0.171], ["Si", 0.0, 0.3333, 0.171], ["C", 1.0, 0.5, 0.1851], ["C", 0.1667, 0.8333, 0.1851], ["C", 0.0, 0.0, 0.1851], ["C", 0.1667, 0.3333, 0.1851], ["C", 0.3333, 0.6667, 0.1851], ["C", 0.3333, 0.1667, 0.1851], ["C", 0.5, 0.5, 0.1851], ["C", 0.6667, 0.8333, 0.1851], ["C", 0.5, 1.0, 0.1851], ["C", 0.6667, 0.3333, 0.1851], ["C", 0.8333, 0.6667, 0.1851], ["C", 0.8333, 0.1667, 0.1851], ["Si", 1.0, 0.5, 0.228], ["Si", 0.1667, 0.8333, 0.228], ["Si", 0.0, 0.0, 0.228], ["Si", 0.1667, 0.3333, 0.228], ["Si", 0.3333, 0.6667, 0.228], ["Si", 0.3333, 0.1667, 0.228], ["Si", 0.5, 0.5, 0.228], ["Si", 0.6667, 0.8333, 0.228], ["Si", 0.5, 1.0, 0.228], ["Si", 0.6667, 0.3333, 0.228], ["Si", 0.8333, 0.6667, 0.228], ["Si", 0.8333, 0.1667, 0.228], ["C", 0.1667, 0.6667, 0.2422], ["C", 0.3333, 0.0, 0.2422], ["C", 0.1667, 0.1667, 0.2422], ["C", 0.3333, 0.5, 0.2422], ["C", 0.5, 0.8333, 0.2422], ["C", 0.5, 0.3333, 0.2422], ["C", 0.6667, 0.6667, 0.2422], ["C", 0.8333, 0.0, 0.2422], ["C", 0.6667, 0.1667, 0.2422], ["C", 0.8333, 0.5, 0.2422], ["C", 0.0, 0.8333, 0.2422], ["C", 0.0, 0.3333, 0.2422], ["H", 0.1667, 0.6667, 0.2665], ["H", 0.3333, 0.0, 0.2665], ["H", 0.1667, 0.1667, 0.2665], ["H", 0.3333, 0.5, 0.2665], ["H", 0.5, 0.8333, 0.2665], ["H", 0.5, 0.3333, 0.2665], ["H", 0.6667, 0.6667, 0.2665], ["H", 0.8333, 0.0, 0.2665], ["H", 0.6667, 0.1667, 0.2665], ["H", 0.8333, 0.5, 0.2665], ["H", 0.0, 0.8333, 0.2665], ["H", 0.0, 0.3333, 0.2665], ["Hf", 0.1415, 0.6768, 0.8756], ["O", 0.3034, 0.9725, 0.7711], ["O", 0.6666, 0.3122, 0.6582], ["O", 0.0475, 0.0947, 0.7705], ["Hf", 0.9276, 0.3442, 0.9329], ["O", 0.5181, 0.5082, 0.6548], ["O", 0.7647, 0.4204, 0.7726], ["O", 0.1277, 0.7799, 0.9124], ["Hf", 0.5118, 0.2678, 0.9254], ["Hf", 0.1526, 0.4719, 0.688], ["Hf", 0.4948, 0.7508, 0.8699], ["O", 0.8235, 0.801, 0.9098], ["O", 0.5397, 0.631, 0.766], ["Ca", 0.0299, 0.3199, 0.8626], ["Hf", 0.2385, 0.7553, 0.7539], ["O", 0.7371, 0.2641, 0.9099], ["O", 0.781, 0.6713, 0.7899], ["O", 0.0575, 0.306, 0.7226], ["Hf", 0.6854, 0.1643, 0.6868], ["O", 0.1665, 0.5297, 0.7682], ["O", 0.74, 0.0039, 0.7136], ["O", 0.6608, 0.8086, 0.9617], ["O", 0.3452, 0.7716, 0.8959], ["O", 0.986, 0.8818, 0.8215], ["Hf", 0.9466, 0.464, 0.7471], ["O", 0.6781, 0.4853, 0.9108], ["O", 0.5176, 0.633, 0.8995], ["O", 0.561, 0.2743, 0.8716], ["O", 0.441, 0.0592, 0.9107], ["O", 0.4967, 0.9934, 0.9638], ["O", 0.8387, 0.6829, 0.9621], ["O", 0.2868, 0.1911, 0.7177], ["Hf", 0.9479, 0.6601, 0.8176], ["O", 0.8621, 0.6004, 0.7314], ["O", 0.0457, 0.692, 0.7758], ["O", 0.4162, 0.7985, 0.7294], ["O", 0.829, 0.3338, 0.7123], ["O", 0.5058, 0.495, 0.9629], ["O", 0.9963, 0.501, 0.9629], ["Hf", 0.4145, 0.1533, 0.7462], ["Hf", 0.4065, 0.3729, 0.6868], ["Hf", 0.1104, 0.1162, 0.8144], ["Hf", 0.9152, 0.1304, 0.7435], ["O", 0.7227, 0.9196, 0.7746], ["O", 0.7053, 0.7256, 0.7172], ["O", 0.3251, 0.1763, 0.6589], ["Hf", 0.0054, 0.8392, 0.9353], ["O", 0.9233, 0.6767, 0.8652], ["O", 0.5734, 0.4128, 0.7128], ["O", 0.306, 0.6465, 0.6587], ["Hf", 0.6397, 0.6345, 0.9323], ["O", 0.5254, 0.1094, 0.7181], ["O", 0.4688, 0.6443, 0.8255], ["Hf", 0.5975, 0.0954, 0.8785], ["O", 0.1707, 0.8534, 0.9648], ["O", 0.7482, 0.4616, 0.8303], ["O", 0.5543, 0.1576, 0.8032], ["Hf", 0.921, 0.8872, 0.8667], ["O", 0.3264, 0.6951, 0.9616], ["Ca", 0.9826, 0.8423, 0.7528], ["Hf", 0.6643, 0.7572, 0.8053], ["O", 0.3351, 0.4874, 0.7081], ["O", 0.7201, 0.8151, 0.8492], ["O", 0.8297, 0.1617, 0.6572], ["O", 0.2456, 0.5714, 0.8588], ["O", 0.4703, 0.3389, 0.7698], ["O", 0.6424, 0.3198, 0.9627], ["Hf", 0.8129, 0.8618, 0.6827], ["O", 0.6607, 0.8426, 0.6557], ["O", 0.5164, 0.0131, 0.6575], ["O", 0.4883, 0.9417, 0.8461], ["O", 0.1712, 0.8679, 0.6577], ["O", 0.1745, 0.7948, 0.8373], ["Hf", 0.3569, 0.9583, 0.8158], ["O", 0.0067, 0.4936, 0.6586], ["O", 0.9818, 0.9824, 0.7133], ["O", 0.7838, 0.24, 0.8511], ["Ca", 0.7926, 0.9964, 0.9313], ["O", 0.0014, 0.9991, 0.6565], ["Hf", 0.7746, 0.4376, 0.8769], ["O", 0.0747, 0.0062, 0.904], ["Ca", 0.82, 0.5179, 0.6844], ["O", 0.3434, 0.7733, 0.7943], ["O", 0.205, 0.3449, 0.8118], ["O", 0.2862, 0.1082, 0.8239], ["Ca", 0.4837, 0.3295, 0.8271], ["O", 0.3522, 0.2984, 0.9091], ["Hf", 0.7623, 0.2912, 0.8075], ["Hf", 0.3349, 0.8571, 0.9362], ["O", 0.1847, 0.3398, 0.6579], ["O", 0.0095, 0.0073, 0.9616], ["Hf", 0.173, 0.1983, 0.9309], ["O", 0.1962, 0.8967, 0.719], ["O", 0.1565, 0.3284, 0.9625], ["O", 0.981, 0.478, 0.8923], ["O", 0.3285, 0.173, 0.9606], ["Ca", 0.2692, 0.3846, 0.755], ["Hf", 0.1613, 0.0152, 0.6888], ["Hf", 0.5981, 0.8082, 0.739], ["O", 0.9964, 0.0956, 0.8512], ["Ca", 0.3385, 0.8419, 0.6857], ["O", 0.0187, 0.5055, 0.8233], ["Hf", 0.2401, 0.5606, 0.8128], ["Hf", 0.663, 0.5239, 0.7517], ["O", 0.0139, 0.2374, 0.9114], ["O", 0.8353, 0.1789, 0.9632], ["O", 0.8341, 0.7067, 0.6577], ["O", 0.6428, 0.9456, 0.8929], ["O", 0.1199, 0.6045, 0.7169], ["O", 0.877, 0.2545, 0.7731]]}, "structure_after_r2scan": {"lattice_angstrom": [[9.228, 5.328, 0.0], [-9.228, 5.328, 0.0], [0.0, 0.0, 44.18]], "sites_fractional": [["Si", 0.0008, 0.4992, 0.6219], ["Si", 0.1669, 0.8388, 0.621], ["Si", 0.9997, 0.001, 0.6185], ["Si", 0.1692, 0.3331, 0.6205], ["Si", 0.328, 0.662, 0.6219], ["Si", 0.3338, 0.1688, 0.6202], ["Si", 0.5042, 0.5035, 0.6184], ["Si", 0.6616, 0.8338, 0.6187], ["Si", 0.5026, 0.0017, 0.6203], ["Si", 0.6658, 0.3282, 0.6209], ["Si", 0.8332, 0.6753, 0.6206], ["Si", 0.8346, 0.1654, 0.6203], ["C", 0.1649, 0.6686, 0.6075], ["C", 0.3353, 0.0027, 0.6067], ["C", 0.1672, 0.1672, 0.6059], ["C", 0.334, 0.5004, 0.6061], ["C", 0.494, 0.8308, 0.6064], ["C", 0.5013, 0.3329, 0.6062], ["C", 0.6676, 0.6702, 0.605], ["C", 0.8326, 0.9995, 0.6054], ["C", 0.6686, 0.1663, 0.6055], ["C", 0.8326, 0.5023, 0.6087], ["C", 0.0011, 0.8352, 0.6056], ["C", 0.0017, 0.3338, 0.6067], ["Si", 0.1663, 0.6671, 0.5641], ["Si", 0.3337, 0.0005, 0.5636], ["Si", 0.1668, 0.1669, 0.5631], ["Si", 0.3331, 0.5004, 0.5634], ["Si", 0.4981, 0.8323, 0.5635], ["Si", 0.5002, 0.3325, 0.5634], ["Si", 0.6671, 0.6675, 0.5628], ["Si", 0.8332, 1.0, 0.563], ["Si", 0.6669, 0.1665, 0.5632], ["Si", 0.8332, 0.5005, 0.5643], ["Si", 0.0001, 0.8332, 0.5631], ["Si", 0.0004, 0.3334, 0.5637], ["C", 0.1667, 0.5, 0.5492], ["C", 0.3333, 0.8333, 0.5492], ["C", 0.1667, 1.0, 0.5492], ["C", 0.3333, 0.3333, 0.5492], ["C", 0.5, 0.6667, 0.5492], ["C", 0.5, 0.1667, 0.5492], ["C", 0.6667, 0.5, 0.5492], ["C", 0.8333, 0.8333, 0.5492], ["C", 0.6667, 1.0, 0.5492], ["C", 0.8333, 0.3333, 0.5492], ["C", 0.0, 0.6667, 0.5492], ["C", 0.0, 0.1667, 0.5492], ["Si", 0.1667, 0.5, 0.5063], ["Si", 0.3333, 0.8333, 0.5063], ["Si", 0.1667, 1.0, 0.5063], ["Si", 0.3333, 0.3333, 0.5063], ["Si", 0.5, 0.6667, 0.5063], ["Si", 0.5, 0.1667, 0.5063], ["Si", 0.6667, 0.5, 0.5063], ["Si", 0.8333, 0.8333, 0.5063], ["Si", 0.6667, 1.0, 0.5063], ["Si", 0.8333, 0.3333, 0.5063], ["Si", 0.0, 0.6667, 0.5063], ["Si", 0.0, 0.1667, 0.5063], ["C", 0.1667, 0.6667, 0.492], ["C", 0.3333, 0.0, 0.492], ["C", 0.1667, 0.1667, 0.492], ["C", 0.3333, 0.5, 0.492], ["C", 0.5, 0.8333, 0.492], ["C", 0.5, 0.3333, 0.492], ["C", 0.6667, 0.6667, 0.492], ["C", 0.8333, 0.0, 0.492], ["C", 0.6667, 0.1667, 0.492], ["C", 0.8333, 0.5, 0.492], ["C", 0.0, 0.8333, 0.492], ["C", 0.0, 0.3333, 0.492], ["Si", 0.1667, 0.6667, 0.4493], ["Si", 0.3333, 0.0, 0.4493], ["Si", 0.1667, 0.1667, 0.4493], ["Si", 0.3333, 0.5, 0.4493], ["Si", 0.5, 0.8333, 0.4493], ["Si", 0.5, 0.3333, 0.4493], ["Si", 0.6667, 0.6667, 0.4493], ["Si", 0.8333, 0.0, 0.4493], ["Si", 0.6667, 0.1667, 0.4493], ["Si", 0.8333, 0.5, 0.4493], ["Si", 0.0, 0.8333, 0.4493], ["Si", 0.0, 0.3333, 0.4493], ["C", 1.0, 0.5, 0.4352], ["C", 0.1667, 0.8333, 0.4352], ["C", 0.0, 0.0, 0.4352], ["C", 0.1667, 0.3333, 0.4352], ["C", 0.3333, 0.6667, 0.4352], ["C", 0.3333, 0.1667, 0.4352], ["C", 0.5, 0.5, 0.4352], ["C", 0.6667, 0.8333, 0.4352], ["C", 0.5, 1.0, 0.4352], ["C", 0.6667, 0.3333, 0.4352], ["C", 0.8333, 0.6667, 0.4352], ["C", 0.8333, 0.1667, 0.4352], ["Si", 1.0, 0.5, 0.3923], ["Si", 0.1667, 0.8333, 0.3923], ["Si", 0.0, 0.0, 0.3923], ["Si", 0.1667, 0.3333, 0.3923], ["Si", 0.3333, 0.6667, 0.3923], ["Si", 0.3333, 0.1667, 0.3923], ["Si", 0.5, 0.5, 0.3923], ["Si", 0.6667, 0.8333, 0.3923], ["Si", 0.5, 1.0, 0.3923], ["Si", 0.6667, 0.3333, 0.3923], ["Si", 0.8333, 0.6667, 0.3923], ["Si", 0.8333, 0.1667, 0.3923], ["C", 0.1667, 0.6667, 0.378], ["C", 0.3333, 0.0, 0.378], ["C", 0.1667, 0.1667, 0.378], ["C", 0.3333, 0.5, 0.378], ["C", 0.5, 0.8333, 0.378], ["C", 0.5, 0.3333, 0.378], ["C", 0.6667, 0.6667, 0.378], ["C", 0.8333, 0.0, 0.378], ["C", 0.6667, 0.1667, 0.378], ["C", 0.8333, 0.5, 0.378], ["C", 0.0, 0.8333, 0.378], ["C", 0.0, 0.3333, 0.378], ["H", 0.1667, 0.6667, 0.3538], ["H", 0.3333, 0.0, 0.3538], ["H", 0.1667, 0.1667, 0.3538], ["H", 0.3333, 0.5, 0.3538], ["H", 0.5, 0.8333, 0.3538], ["H", 0.5, 0.3333, 0.3538], ["H", 0.6667, 0.6667, 0.3538], ["H", 0.8333, 0.0, 0.3538], ["H", 0.6667, 0.1667, 0.3538], ["H", 0.8333, 0.5, 0.3538], ["H", 0.0, 0.8333, 0.3538], ["H", 0.0, 0.3333, 0.3538], ["Si", 0.9994, 0.4997, 0.0001], ["Si", 0.1691, 0.8353, 0.0024], ["Si", 0.0018, 0.0006, 0.0003], ["Si", 0.1651, 0.3329, 0.9993], ["Si", 0.333, 0.6691, 0.9988], ["Si", 0.3339, 0.1657, 0.9992], ["Si", 0.4989, 0.4957, 0.0001], ["Si", 0.6638, 0.8252, 0.9989], ["Si", 0.5015, 0.9981, 0.0006], ["Si", 0.6615, 0.3288, 0.9994], ["Si", 0.833, 0.6648, 0.0003], ["Si", 0.8323, 0.1667, 0.0007], ["C", 0.1659, 0.6661, 0.0144], ["C", 0.3355, 0.0015, 0.0148], ["C", 0.1673, 0.1666, 0.0137], ["C", 0.3326, 0.5004, 0.0128], ["C", 0.5014, 0.831, 0.0141], ["C", 0.4975, 0.3304, 0.0145], ["C", 0.6662, 0.663, 0.0144], ["C", 0.832, 0.9971, 0.0128], ["C", 0.6666, 0.1657, 0.0144], ["C", 0.8312, 0.4975, 0.0134], ["C", 0.9996, 0.8331, 0.0143], ["C", 0.9999, 0.333, 0.0144], ["Si", 0.1666, 0.6662, 0.057], ["Si", 0.3341, 0.0009, 0.0572], ["Si", 0.167, 0.1668, 0.0567], ["Si", 0.3331, 0.5003, 0.0563], ["Si", 0.5004, 0.8326, 0.0567], ["Si", 0.4993, 0.3324, 0.0569], ["Si", 0.6664, 0.6659, 0.0569], ["Si", 0.8327, 0.9992, 0.0565], ["Si", 0.6665, 0.1666, 0.0569], ["Si", 0.8325, 0.4993, 0.0566], ["Si", 0.9996, 0.8332, 0.0572], ["Si", 0.0001, 0.3334, 0.0569], ["C", 0.1667, 0.5, 0.0711], ["C", 0.3333, 0.8333, 0.0711], ["C", 0.1667, 1.0, 0.0711], ["C", 0.3333, 0.3333, 0.0711], ["C", 0.5, 0.6667, 0.0711], ["C", 0.5, 0.1667, 0.0711], ["C", 0.6667, 0.5, 0.0711], ["C", 0.8333, 0.8333, 0.0711], ["C", 0.6667, 1.0, 0.0711], ["C", 0.8333, 0.3333, 0.0711], ["C", 0.0, 0.6667, 0.0711], ["C", 0.0, 0.1667, 0.0711], ["Si", 0.1667, 0.5, 0.114], ["Si", 0.3333, 0.8333, 0.114], ["Si", 0.1667, 1.0, 0.114], ["Si", 0.3333, 0.3333, 0.114], ["Si", 0.5, 0.6667, 0.114], ["Si", 0.5, 0.1667, 0.114], ["Si", 0.6667, 0.5, 0.114], ["Si", 0.8333, 0.8333, 0.114], ["Si", 0.6667, 1.0, 0.114], ["Si", 0.8333, 0.3333, 0.114], ["Si", 0.0, 0.6667, 0.114], ["Si", 0.0, 0.1667, 0.114], ["C", 0.1667, 0.6667, 0.1283], ["C", 0.3333, 0.0, 0.1283], ["C", 0.1667, 0.1667, 0.1283], ["C", 0.3333, 0.5, 0.1283], ["C", 0.5, 0.8333, 0.1283], ["C", 0.5, 0.3333, 0.1283], ["C", 0.6667, 0.6667, 0.1283], ["C", 0.8333, 0.0, 0.1283], ["C", 0.6667, 0.1667, 0.1283], ["C", 0.8333, 0.5, 0.1283], ["C", 0.0, 0.8333, 0.1283], ["C", 0.0, 0.3333, 0.1283], ["Si", 0.1667, 0.6667, 0.171], ["Si", 0.3333, 0.0, 0.171], ["Si", 0.1667, 0.1667, 0.171], ["Si", 0.3333, 0.5, 0.171], ["Si", 0.5, 0.8333, 0.171], ["Si", 0.5, 0.3333, 0.171], ["Si", 0.6667, 0.6667, 0.171], ["Si", 0.8333, 0.0, 0.171], ["Si", 0.6667, 0.1667, 0.171], ["Si", 0.8333, 0.5, 0.171], ["Si", 0.0, 0.8333, 0.171], ["Si", 0.0, 0.3333, 0.171], ["C", 1.0, 0.5, 0.1851], ["C", 0.1667, 0.8333, 0.1851], ["C", 0.0, 0.0, 0.1851], ["C", 0.1667, 0.3333, 0.1851], ["C", 0.3333, 0.6667, 0.1851], ["C", 0.3333, 0.1667, 0.1851], ["C", 0.5, 0.5, 0.1851], ["C", 0.6667, 0.8333, 0.1851], ["C", 0.5, 1.0, 0.1851], ["C", 0.6667, 0.3333, 0.1851], ["C", 0.8333, 0.6667, 0.1851], ["C", 0.8333, 0.1667, 0.1851], ["Si", 1.0, 0.5, 0.228], ["Si", 0.1667, 0.8333, 0.228], ["Si", 0.0, 0.0, 0.228], ["Si", 0.1667, 0.3333, 0.228], ["Si", 0.3333, 0.6667, 0.228], ["Si", 0.3333, 0.1667, 0.228], ["Si", 0.5, 0.5, 0.228], ["Si", 0.6667, 0.8333, 0.228], ["Si", 0.5, 1.0, 0.228], ["Si", 0.6667, 0.3333, 0.228], ["Si", 0.8333, 0.6667, 0.228], ["Si", 0.8333, 0.1667, 0.228], ["C", 0.1667, 0.6667, 0.2422], ["C", 0.3333, 0.0, 0.2422], ["C", 0.1667, 0.1667, 0.2422], ["C", 0.3333, 0.5, 0.2422], ["C", 0.5, 0.8333, 0.2422], ["C", 0.5, 0.3333, 0.2422], ["C", 0.6667, 0.6667, 0.2422], ["C", 0.8333, 0.0, 0.2422], ["C", 0.6667, 0.1667, 0.2422], ["C", 0.8333, 0.5, 0.2422], ["C", 0.0, 0.8333, 0.2422], ["C", 0.0, 0.3333, 0.2422], ["H", 0.1667, 0.6667, 0.2665], ["H", 0.3333, 0.0, 0.2665], ["H", 0.1667, 0.1667, 0.2665], ["H", 0.3333, 0.5, 0.2665], ["H", 0.5, 0.8333, 0.2665], ["H", 0.5, 0.3333, 0.2665], ["H", 0.6667, 0.6667, 0.2665], ["H", 0.8333, 0.0, 0.2665], ["H", 0.6667, 0.1667, 0.2665], ["H", 0.8333, 0.5, 0.2665], ["H", 0.0, 0.8333, 0.2665], ["H", 0.0, 0.3333, 0.2665], ["Hf", 0.1474, 0.6664, 0.8766], ["O", 0.3178, 0.9485, 0.772], ["O", 0.6657, 0.3088, 0.6582], ["O", 0.0578, 0.0848, 0.7701], ["Hf", 0.9376, 0.3367, 0.9338], ["O", 0.5182, 0.5064, 0.6548], ["O", 0.765, 0.398, 0.7738], ["O", 0.1325, 0.7739, 0.9123], ["Hf", 0.5159, 0.2553, 0.9256], ["Hf", 0.1521, 0.4667, 0.6877], ["Hf", 0.4984, 0.7365, 0.8705], ["O", 0.8283, 0.7904, 0.9097], ["O", 0.5429, 0.6105, 0.766], ["Ca", 0.0369, 0.3045, 0.8634], ["Hf", 0.2461, 0.7289, 0.7566], ["O", 0.7441, 0.2543, 0.911], ["O", 0.7794, 0.6465, 0.7912], ["O", 0.05, 0.296, 0.723], ["Hf", 0.6844, 0.159, 0.6857], ["O", 0.1734, 0.511, 0.7692], ["O", 0.7392, 0.9911, 0.7138], ["O", 0.665, 0.8047, 0.9617], ["O", 0.3468, 0.7538, 0.8973], ["O", 0.9877, 0.8643, 0.821], ["Hf", 0.9448, 0.4441, 0.7471], ["O", 0.6824, 0.4757, 0.9116], ["O", 0.5199, 0.619, 0.9002], ["O", 0.5681, 0.2626, 0.8729], ["O", 0.4468, 0.0467, 0.9104], ["O", 0.4943, 0.9904, 0.9641], ["O", 0.8407, 0.6774, 0.9625], ["O", 0.2819, 0.1901, 0.716], ["Hf", 0.9526, 0.6415, 0.8176], ["O", 0.8582, 0.5815, 0.733], ["O", 0.0499, 0.6768, 0.7756], ["O", 0.4196, 0.7852, 0.7298], ["O", 0.8241, 0.3253, 0.712], ["O", 0.5067, 0.4913, 0.9633], ["O", 0.9974, 0.4951, 0.9631], ["Hf", 0.3902, 0.1154, 0.7429], ["Hf", 0.4086, 0.3711, 0.6868], ["Hf", 0.1143, 0.0951, 0.8144], ["Hf", 0.9166, 0.1124, 0.7434], ["O", 0.7311, 0.9, 0.7741], ["O", 0.7118, 0.7189, 0.716], ["O", 0.3258, 0.1754, 0.6582], ["Hf", 0.0096, 0.8315, 0.936], ["O", 0.9275, 0.6633, 0.8654], ["O", 0.5752, 0.4101, 0.7123], ["O", 0.3055, 0.6441, 0.6592], ["Hf", 0.6435, 0.6261, 0.9331], ["O", 0.5217, 0.0952, 0.7168], ["O", 0.4753, 0.6224, 0.8267], ["Hf", 0.6055, 0.0827, 0.8788], ["O", 0.1738, 0.8474, 0.9651], ["O", 0.7553, 0.4442, 0.8316], ["O", 0.5639, 0.1408, 0.8092], ["Hf", 0.9249, 0.872, 0.867], ["O", 0.3293, 0.6892, 0.9622], ["Ca", 0.9775, 0.8185, 0.7512], ["Hf", 0.6689, 0.7388, 0.8057], ["O", 0.3326, 0.48, 0.7085], ["O", 0.7253, 0.8037, 0.8492], ["O", 0.8298, 0.156, 0.6571], ["O", 0.2475, 0.5564, 0.8592], ["O", 0.4648, 0.3033, 0.7684], ["O", 0.6436, 0.315, 0.963], ["Hf", 0.8106, 0.86, 0.6822], ["O", 0.6572, 0.8382, 0.6556], ["O", 0.5135, 0.0081, 0.6573], ["O", 0.4893, 0.92, 0.8482], ["O", 0.1719, 0.8646, 0.6582], ["O", 0.1772, 0.7765, 0.8373], ["Hf", 0.3645, 0.941, 0.8168], ["O", 0.0049, 0.4901, 0.6591], ["O", 0.9819, 0.9728, 0.7133], ["O", 0.7939, 0.224, 0.8528], ["Ca", 0.8028, 0.9903, 0.9314], ["O", 0.999, 0.9978, 0.6562], ["Hf", 0.7798, 0.4262, 0.8785], ["O", 0.0792, 0.9978, 0.9049], ["Ca", 0.8141, 0.5137, 0.6851], ["O", 0.3523, 0.751, 0.7963], ["O", 0.2132, 0.3255, 0.8129], ["O", 0.2885, 0.0852, 0.8243], ["Ca", 0.4875, 0.3062, 0.8275], ["O", 0.3573, 0.2873, 0.9092], ["Hf", 0.773, 0.2765, 0.8093], ["Hf", 0.3372, 0.8482, 0.9367], ["O", 0.1823, 0.3355, 0.6579], ["O", 0.0123, 0.0009, 0.9619], ["Hf", 0.1785, 0.1905, 0.9314], ["O", 0.2117, 0.9162, 0.7196], ["O", 0.1534, 0.3225, 0.9623], ["O", 0.9888, 0.4686, 0.8932], ["O", 0.3298, 0.1671, 0.9613], ["Ca", 0.2649, 0.3592, 0.7543], ["Hf", 0.1603, 0.0164, 0.6871], ["Hf", 0.6001, 0.7888, 0.7391], ["O", 0.0027, 0.08, 0.8511], ["Ca", 0.3412, 0.8403, 0.687], ["O", 0.0195, 0.4831, 0.8223], ["Hf", 0.2485, 0.5373, 0.8139], ["Hf", 0.6574, 0.494, 0.7535], ["O", 0.018, 0.2252, 0.9116], ["O", 0.8358, 0.1711, 0.9634], ["O", 0.834, 0.7036, 0.6578], ["O", 0.6459, 0.9314, 0.8942], ["O", 0.1212, 0.5956, 0.7184], ["O", 0.8781, 0.2346, 0.7734]]}, "definitions": "The barrier for holes is the channel's valence edge less the insulator's, and that for electrons is the insulator's conduction edge less the channel's. By our own rule, the glass's valence edge passes over one filled level for every 20 anions, which in oxides usually puts it 0.2 to 0.7 eV under the highest, and with nitrogen can put it further. Its conduction edge passes over up to as many empty levels that are spread over fewer than ten atoms.", "run_times": ["r²SCAN and HSE06 on the channel's crystal (8 atoms): 8 s on 16 vCPUs (Intel Xeon).", "melt, quench and vibrations of the glass with PET-MAD, 6 runs (98 atoms): 2,226 to 2,984 s each on 4 vCPUs (AMD EPYC).", "r²SCAN relaxation of the glass in the DFT code, 6 runs (98 atoms): 132 to 1,008 s each on 16 vCPUs (AMD EPYC, Intel Xeon).", "levels of the glass in the DFT code, once with HSE06 and twice with dielectric-dependent PBE0, 6 runs (98 atoms): 414 to 530 s each on 16 vCPUs (AMD EPYC).", "melt and quench of the insulator on the channel with PET-MAD, 10 runs (278 atoms): 1,299 to 1,849 s each on 16 vCPUs (AMD EPYC).", "r²SCAN relaxation of the stack in the DFT code, 10 runs (374 atoms): 225 to 592 s each on 16 vCPUs (AMD EPYC, Intel Xeon)."]}